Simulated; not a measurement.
{"formula": "FePSe", "space_group": "P2_1/c", "property": "Seebeck coefficient against doping and temperature", "of": {"carriers": "holes"}, "method": {"name": "Boltzmann equation at a constant relaxation time, on HSE06's bands with spin–orbit coupling, as our own script fitted them to its levels and r²SCAN's", "program": "The DFT code and BoltzTraP2 26.3.1", "known_error": "In our only tests with gaps over 1 eV in r²SCAN, on three oxides and TiCoSb, whose gaps reach 2.2 eV, it fell short of all 14 measured coefficients, typically by a third."}, "notes": ["BoltzTraP2 interpolated the bands from 437 k-points that symmetry leaves distinct, and misses further points near the edges by about 3 meV.", "Each mass is that of one parabolic band with as many holes and the same conductivity or Seebeck coefficient.", "The values without an axis are for grains of all orientations side by side. In so low a symmetry the axes are the conductivity's principal ones, which are found anew at each doping and temperature.", "While one sign of carrier conducts, the coefficient depends on how the relaxation time changes with energy, and not on its length. The second set of values has scattering in proportion to the density of states, which in doped crystals missed measurements by more, nearly always falling short, and sometimes had the wrong sign.", "Doping only moves the Fermi level in the static crystal's bands, which is crude at 10²¹ per cm³. Phonon drag and polarons are left out, and whether the crystal can be so doped or so heated isn't calculated.", "The remaining notes are on the crystal's structure and ground state.", "A crystal with this formula and space group has been made, but this one began from another, predicted structure, and needn't have the same arrangement of atoms.", "The gap in r²SCAN is typically 20 to 30% too narrow, by our tests."], "caution": "Some of these results are doubtful; see the notes after them.", "structure": {"cell": {"a": 5.763, "b": 5.688, "c": 5.766, "beta": 112.62}, "sites": [["Fe", "4e", 0.2159, 0.0103, 0.2088], ["P", "4e", 0.1481, 0.1393, 0.8312], ["Se", "4e", 0.3437, 0.6224, 0.1395]], "relaxed_in": "r²SCAN", "starting_structure": "a calculated one from the Open Quantum Materials Database"}, "values": {"seebeck_coefficient_microvolt_per_K": null}, "ground_state": {"method": "r²SCAN", "program": "dft", "energy_above_hull_meV_per_atom": 3, "magnetic_order": "none"}, "notes_on_the_results": {"notes": ["The fit to HSE06's levels misses by more than our check allows. So the figures are only a guide, and aren't counted as this crystal's values.", "The bands are r²SCAN's, corrected by a fit to HSE06's own levels at 64 k-points. Near the edges the fit misses a point that is left out of it by about 47 meV, on average.", "The bands have a gap of 2.00 eV, against a gap of 1.20 eV in r²SCAN with spin–orbit coupling.", "Within 0.3 eV of their top, the valence bands have maxima at the zone-boundary point k = (0.5, 0, 0) (one valley), at a point near k = (0.58, 0, −0.36) (2 valleys, 0.09 eV lower), at a point near k = (0.18, 0, −0.42) (2 valleys, 0.10 eV lower), at the zone-boundary point k = (0, 0.5, 0.5) (one valley, shared by 2 bands, 0.12 eV lower) and further off at other points. Here k is in the reciprocal axes of the conventional cell. Near the valence band's top the fit misses one of HSE06's own levels by 116 meV, so a valley there may be only the fit's, and the holes' masses and coefficients may be well off. Near the conduction band's bottom the fit misses one of HSE06's own levels by 29 meV. Valleys with a barrier of under 15 meV between them count as one.", "The highest power factor is sought among the dopings of 10¹⁷ to 10²¹ per cm³ that give the coefficient the carriers' own sign, and leave the Fermi level within 0.5 eV of the gap. At 300, 600 and 900 K it is still rising at one of those limits."]}, "run_times": {"this_property": ["r²SCAN+SOC single point with band energies, 9 runs (12 atoms, 48 k-points): from 18 s (bands at 10 k-points) to 49 s (bands at 100 k-points) on 16 vCPUs (Intel Xeon), summing to 5.2 min.", "Gaussian-process model of a hybrid's correction to the bands, 5 runs: 3 to 5 s each on 4 vCPUs (AMD EPYC), summing to 20 s.", "HSE06+SOC single point with band energies, 5 runs (12 atoms, 3×3×3 k-mesh, light settings): from 1.8 min (bands at 9 k-points) to 4.2 min (bands at 12 k-points) on 16 vCPUs (Intel Xeon), summing to 14 min.", "BoltzTraP2, band interpolation and Boltzmann transport (12 atoms, 16 bands, 437 irreducible k-points): 11 s on 4 vCPUs (AMD EPYC).", "BoltzTraP2, band interpolation and search for valleys (12 atoms, 16 bands, 437 irreducible k-points): 6 s on 4 vCPUs (AMD EPYC).", "Together these used 5.2 vCPU-hours."]}}